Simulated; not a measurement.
{"formula": "Sr2Pd4InBi3", "space_group": "P-4m2", "property": "orbital make-up of the electronic states", "method": {"name": "r²SCAN+rVV10, with Löwdin's projections of the states", "program": "our DFT code", "known_error": "In our tests on 61 crystals, our DFT code and VASP agreed within 0.05 eV on a centre and 1 point on a share nine times in ten, but another choice of orbitals often changes a share by 10 to 60% of itself, and typically moves a centre by 0.1 eV, or by 0.3 for an early metal's d and 0.7 for a metal's p."}, "notes": ["Our DFT code projects the states on free atoms' orbitals, made orthogonal by Löwdin's method, and our own script averages over energy, so counts and shares are approximate.", "A shell's centre is the mean energy of the middle 80% of its filled states, over all its element's atoms, and its marks are the means around their 10% and 90% points. Its count includes its share of the bonds, so a formally empty shell has one too.", "Energies are from the Fermi level, and states are counted down to −12 eV, or −17 for In 5s, In 5p, Bi 6s and Bi 6p. A shell may have gaps between its marks, so its centre is a mean and needn't be a level. Weight in a distant band can pull a mark far out, and the centre too.", "Densities of states are of both spins, and are converged to about 5%, except beside narrow peaks and in dips. Those at the Fermi level are averaged over about 0.1 eV, so beside a steep edge they take in its tail.", "The rest of the states lies in shells that aren't named, such as most elements' outer s, or in no orbital, as between the atoms. Most metals' empty p shells aren't projected on, so their neighbours' counts and shares take in part of that weight.", "The empty d shell of Sr is projected on for the shares, and not for the counts.", "The d shell of Sr is wide enough to take in part of the neighbours' states, so its weight at the Fermi level can be too high.", "These states are calculated without spin–orbit coupling, which would split Bi 6p and In 5p."], "structure": {"cell": {"a": 4.704, "c": 11.051}, "sites": [["Sr", "2g", 0, 0.5, 0.2399], ["Pd", "1a", 0, 0, 0], ["Pd", "1b", 0.5, 0.5, 0], ["Pd", "2g", 0, 0.5, 0.628], ["In", "1c", 0.5, 0.5, 0.5], ["Bi", "1d", 0, 0, 0.5], ["Bi", "2g", 0, 0.5, 0.8717]], "relaxed_in": "r²SCAN+rVV10", "starting_structure": "a calculated one from the Alexandria database"}, "values": {"filled_shells": {"Pd 4d": {"electrons_per_atom": 9.4, "centre_eV": -3.07, "lower_mark_eV": -4.4, "upper_mark_eV": -1.7}, "In 5s": {"electrons_per_atom": 1.3, "centre_eV": -5.6, "lower_mark_eV": -7.1, "upper_mark_eV": -1.2}, "In 5p": {"electrons_per_atom": 2.2, "centre_eV": -2.65, "lower_mark_eV": null, "upper_mark_eV": -0.3}, "Bi 6s": {"electrons_per_atom": 1.7, "centre_eV": -11.34, "lower_mark_eV": -11.9, "upper_mark_eV": -5.9}, "Bi 6p": {"electrons_per_atom": 3.7, "centre_eV": -3.08, "lower_mark_eV": -5.0, "upper_mark_eV": -0.5}}, "states_at_the_fermi_level_per_eV_per_atom": 0.51, "mean_states_per_eV_per_atom_in_ranges_from_the_fermi_level": {"−1.5 to 0 eV": 0.56, "−0.3 to 0 eV": 0.53, "0 to 0.3 eV": 0.42, "0 to 1.5 eV": 0.36}, "shares_at_the_fermi_level_percent": {"Bi 6p": 34, "Pd 4d": 25, "Sr 4d": 18, "In 5p": 10, "Bi 6s": 3, "In 5s": 2, "the rest": 8}, "states_at_the_fermi_level_per_eV_per_atom_of_its_element": {"Sr 4d": 0.46, "Pd 4d": 0.33, "In 5s": 0.097, "In 5p": 0.53, "Bi 6s": 0.052, "Bi 6p": 0.58}}, "ground_state": {"method": "r²SCAN+rVV10", "program": "our DFT code", "energy_above_hull_meV_per_atom": 50, "magnetic_order": "none"}, "notes_on_the_results": {"notes": ["Part of In 5p lies far down, among the s bands, which pull its lower mark down to −7.7 eV, so that isn't given as a value.", "Within 1.5 eV of the Fermi level the density of states, per eV and atom and averaged over about 0.1 eV, is highest (0.75) at −1.00 eV. Within 1.5 eV of the Fermi level it is lowest (0.23) at the upper end of that range."]}, "run_times": {"this_property": ["Our DFT code, r²SCAN+rVV10 single point with density of states, 2 runs (10 atoms, 256 k-points, 1,176-point k-mesh for the density of states): 40 to 52 s each on 16 vCPUs (AMD EPYC).", "Of these, the runs added for the analysis of the shells (methods run: r²SCAN+rVV10) used 14 vCPU-minutes.", "Of these, the runs added for the analysis of the Fermi level (methods run: r²SCAN+rVV10) used 11 vCPU-minutes.", "A calculation may also rest on runs that weren't added for it."]}}